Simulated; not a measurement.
{"title": "Selective deposition: binding and first reactions of Ru(EtCp)₂ [bis(ethylcyclopentadienyl)ruthenium] on bare TiC(100)", "notation": "A star marks what is bound to the surface. EtCp is ethylcyclopentadienyl.", "series": [{"series": "Selective deposition: Ru(EtCp)₂ [bis(ethylcyclopentadienyl)ruthenium] on each surface", "what_changes": "the surface"}, {"series": "Selective deposition: each precursor on bare TiC(100)", "what_changes": "the precursor"}], "method": {"slab": "The slab was cut from the bulk crystal, with 4 atomic layers. The lowest 2 are held at the bulk's places. For this record DFT relaxed all but the 52 held atoms of the slab's 104 (Ti₅₂C₅₂), in a periodic cell of 11.02 by 11.02 Å at 90° (1.21 nm²) that is 27.5 Å high.", "dft": "Plane-wave PAW DFT, with a cutoff of 510 eV (around which the plane waves fade out), a 3×3 mesh of k-points centred on Γ, Gaussian smearing of 0.2 eV and a dipole correction. Each gas is one molecule in a box, at the same cutoff. Structures were converged on r²SCAN+rVV10's own forces, to 0.03 eV/Å unless a doubt says otherwise, by our optimiser, in which a learned potential only chooses the next point. Each energy is then a single point with a search for lower electronic states, magnetic ones included. The values in optB88-vdW, rev-vdW-DF2 and RPBE are such single points on r²SCAN+rVV10's structures, and not those methods' own minima or saddles. RPBE has no dispersion term, so can put a state that dispersion binds, as it does a large adsorbed molecule, far too high.", "search_for_poses": "Poses of the whole molecule were proposed by the learned potential PET-MAD-S 1.6.0 and another learned potential, from 240 starts and by brief heating. DFT relaxed 7 of the lowest. The bound state is the lowest that stayed whole, of those and of the reactions' own starts, and a lower one may exist.", "search_for_reactions": "The sorts of reaction were chosen by rule, from the molecule's groups and the face's sites. Each was searched with the potential PET-MAD (PET-MAD-S 1.6, learned from r²SCAN without spin), with D3(BJ) added, from many docked starts at a few sites of each kind and from the lowest poses, by climbing from half-made bonds and by driving them. DFT followed the likeliest paths of the likeliest sorts, going by their tops and by how firmly their products are held. A product is its own path's, and a lower one may lie at another site. A saddle has a negative curvature in DFT, and was followed down on both sides. No barrier was searched for between the gas, the bound state and a path's own start. A lower path, or another reaction altogether, may exist.", "warnings": "The optimiser's points go through the program's interface for dynamics, which can warn of a trajectory's energy whenever the search jumps to an unrelated structure. A real change of electronic state at a given structure shows against its single point, and is then listed as a doubt.", "states": "All of these are r²SCAN+rVV10's, unless a key names another method. An atom's number is its place in the cell, and a bonded neighbour is any atom within about 1.3 times the sum of the covalent radii, which at a saddle can be a mere contact. Energies count from the surface before the step, with any arriving gas far away. An imaginary wavenumber is from DFT's curvature along a direction that the optimiser's model gave, so its size is a lower limit. Atoms' moments are Hirshfeld's. Where a molecule has no bound empty level, its LUMO is a state of its box. A d band's centre is taken from 10 eV below the Fermi level to 5 eV above. The dipole is the whole cell's, and is positive where its positive end is on top. Lists of vibrations hold the other atoms still, and so can give a smaller imaginary one. Positions are those of the molecule and the atoms that hold it, with the vacuum along +z."}, "known_errors": ["This method's transition states missed our check against measurements: r²SCAN+rVV10 put 18 of 19, mostly of small molecules on silicon and metals, lower against the gas than experiments do, and was off by 0.38 eV on average (76% of their mean size, or 3.7 decades in a rate at 250 °C), and rev-vdW-DF2 by 0.30 eV (59%). A second check judged r²SCAN+rVV10's mean errors by pass marks that we fixed beforehand. Its measurements are mostly of small molecules, and its desorptions mostly of weakly bound ones, near 200 K. The 55 free-energy barriers to desorption from metals were 22% off, mostly too high, which passes, but is no better than guessing one value for all (rev-vdW-DF2 was 30% off, mostly too low, and misses). Without Au and Ag r²SCAN+rVV10's error is 32%, which would miss. The 31 on bare oxides and graphite were 18% off, which passes (rev-vdW-DF2 was 29% off, and misses). The 20 prefactors of desorption were 1.5 decades off, mostly too high, which only just passes, but is no better than guessing one value for all. The 16 free-energy barriers to a first reaction on metals were 26% off, mostly too low, which misses (rev-vdW-DF2 was 26% off, mostly too low, and misses). The 14 free-energy barriers to a layer's decomposition on metals were 51% off, mostly too high, which misses, and is no better than guessing one value for all (rev-vdW-DF2 was 50% off, and misses). The worst was four times too high, in a perfect layer that left its fragments no free site, and 3 more layers gave no value. The 10 chances that a precursor reacts at a collision were 4.2 decades off, too high in 8, which misses, and is no better than guessing one value for all (rev-vdW-DF2 was 4.0 decades off, too high in 8, and misses). About half of those references are our estimates from the dose that saturates a face, whereas the calculation is for its best site. The 12 chances that H₂ or CH₄ reacts at a collision with a metal were 1.6 decades off, too high in 12, which passes (rev-vdW-DF2 was 1.0 decades off, too high in 10, and passes). The 43 full layers' densities were 27% off, which misses. On metals the outcome was right for 42 of 43 molecules that react on heating, and 18 of 27 that leave whole, which misses. Another 5 of its slowest cases hadn't ended. No rate was checked for a precursor of Mo, Ru or Hf, on a native oxide, or for any precursor on a layer.", "In r²SCAN+rVV10, 39 bound states moved by 0.02 eV on average (1% of the binding), and by 0.2 eV at most. The tops of 34 fastest reactions moved by 0.11 eV (11% of the barrier): four were lower by 0.1 to 0.5 eV, and three were higher, the worst by 0.8 and 1.2 eV. Once a slower reaction's top fell by 0.5 eV, which made it the fastest. Both searches share their potentials and their rules for sites, so they can miss the same path.", "Outside the rates, energies are electronic ones, extrapolated to no smearing, with no zero-point, thermal or entropy terms and no spin–orbit coupling. They hold for this slab and coverage, and the slab's size wasn't varied for this case.", "The face is one ideal slab, without steps, defects or impurities other than any that its description names, and it carries one such molecule in each cell.", "These are calculated steps on ideal slabs, and no forecast of whether or where a film grows, even where the methods agree. A rule that we built on such steps called 22 of 50 published cases of selective deposition rightly (44%), where always saying “no selectivity” gets 25."], "binding": {"value": {"quantity": "adsorption energy, which is negative where it binds. With its sign turned it's the barrier to desorption, if none lies in the way of adsorption", "eV": {"r²SCAN+rVV10": -0.99, "optB88-vdW": -1.05, "rev-vdW-DF2": -0.85, "RPBE": 0.51}, "agreement": "The slab's 3 methods with dispersion agree on the sign, and span 0.20 eV, or 20% of r²SCAN+rVV10's value. RPBE, without dispersion, has the opposite sign to r²SCAN+rVV10."}, "relaxed_poses_above_the_lowest_in_r²SCAN+rVV10_eV": "0.00, 0.05, 0.05, 0.11, 0.11, 0.55, 1.42. These are the relaxations' own energies, before any search for a lower magnetic state.", "held_by": "no bond or hydrogen bond, going by distances", "shortest_distances_Å": {"its C to the face's Ti": 2.84}, "states": {"the surface alone": {"bonded_neighbours_Å": {"Ti83": "C70 2.08, C96 2.16, C92 2.16, C95 2.16, C104 2.16"}, "bader_charges_e": {"Ti83": 1.78}, "work_function_eV": 4.5, "d_band_centres_from_the_fermi_level_eV": {"Ti83": 1.31}, "dipole_e_Å": -0.26}, "the free molecule": {"bonded_neighbours_Å": {"Ru105": "10 C at 2.18 to 2.19", "C110": "H119 1.08, C111 1.43, C107 1.43, Ru105 2.18", "H119": "C110 1.08"}, "bader_charges_e": {"Ru105": 0.66, "C110": -0.12, "H119": 0.03}, "homo_lumo_gap_eV": {"r²SCAN+rVV10": 4.27}}, "the bound molecule": {"bonded_neighbours_Å": {"Ti83": "C70 2.11, C92 2.16, C104 2.16, C95 2.17, C96 2.17", "Ru105": "10 C at 2.16 to 2.20", "C110": "H119 1.09, C111 1.44, C107 1.44, Ru105 2.16", "H119": "C110 1.09"}, "bader_charges_e": {"Ti83": 1.79, "Ru105": 0.67, "C110": -0.2, "H119": 0.04, "sum over the atoms from the gas": -0.07}, "work_function_eV": 4.04, "dipole_e_Å": 0.06}}, "vibrations": {"method": "r²SCAN+rVV10, harmonic, with imaginary wavenumbers written as negative", "moving_atoms": "C14H18Ru", "zero_point_energy_less_the_reactants_eV": -0.01, "wavenumbers_per_cm": [3231, 3223, 3221, 3212, 3206, 3205, 3180, 3106, 3106, 3089, 3069, 3063, 3038, 3031, 2996, 2985, 2963, 2952, 1501, 1497, 1487, 1484, 1480, 1465, 1461, 1445, 1416, 1407, 1400, 1392, 1383, 1378, 1374, 1367, 1333, 1329, 1283, 1276, 1243, 1232, 1219, 1214, 1088, 1082, 1070, 1066, 1064, 1058, 1054, 1051, 1032, 1017, 989, 987, 918, 913, 905, 893, 884, 864, 854, 849, 831, 825, 815, 809, 785, 764, 641, 637, 615, 605, 602, 594, 478, 466, 429, 425, 413, 391, 364, 340, 280, 268, 266, 231, 187, 179, 154, 124, 108, 102, 68, 48, 42, 38, 27, 19, 13]}, "positions_Å": "C70 11.86 6.78 10.32; Ti83 11.86 6.78 12.43; C92 11.44 8.90 12.49; C95 12.29 4.65 12.50; C96 13.99 7.20 12.51; C104 9.73 6.36 12.48; Ru105 11.76 6.20 17.37; C106 10.00 7.30 16.67; C107 11.16 7.78 15.98; C108 11.65 9.19 15.95; C109 13.14 9.33 15.72; C110 11.70 6.66 15.26; C111 10.89 5.51 15.53; C112 9.83 5.91 16.39; H113 9.36 7.90 17.30; H114 11.11 9.71 15.15; H115 11.36 9.68 16.89; H116 13.71 8.91 16.55; H117 13.43 10.38 15.59; H118 13.46 8.77 14.83; H119 12.64 6.66 14.71; H120 11.06 4.51 15.14; H121 9.04 5.28 16.76; C122 12.94 4.62 18.30; C123 13.80 5.72 17.98; C124 14.99 5.70 17.07; C125 14.91 4.69 15.94; C126 13.33 6.85 18.73; C127 12.19 6.45 19.50; C128 11.95 5.07 19.23; H129 13.01 3.62 17.90; H130 15.13 6.71 16.66; H131 15.89 5.50 17.67; H132 14.00 4.85 15.34; H133 14.87 3.66 16.31; H134 15.77 4.77 15.28; H135 13.78 7.83 18.73; H136 11.62 7.08 20.16; H137 11.16 4.47 19.65"}, "reactions": [{"sort": "scission of one of its C–H bonds", "equation": "Ru(EtCp)₂ → C₁₄H₁₇Ru* + H*, by C–H scission (path 1 of 2)", "reacting_bonds": {"where_the_path's_search_began": "at a C bonded to two C, one H and one Ru, with the molecule's H brought to a Ti atom bonded to five C and eight Ti, and its C to a C atom bonded to five Ti", "bonds_to_break": ["C111–H120"], "pairs_that_the_search_drew_together": ["H120–Ti87", "C111–C95"]}, "outcome": "One saddle was found on the path.", "doubts": ["Some of these results are doubtful; see the notes after them."], "values": [{"quantity": "barrier, from the bound molecule to the highest saddle", "eV": {"r²SCAN+rVV10": 1.62, "optB88-vdW": 1.7, "rev-vdW-DF2": 1.59, "RPBE": 1.88}, "agreement": "The slab's 3 methods with dispersion span 0.11 eV, or 7% of r²SCAN+rVV10's value."}, {"quantity": "energy of the highest saddle, from the reactants apart", "eV": {"r²SCAN+rVV10": 0.63, "optB88-vdW": 0.64, "rev-vdW-DF2": 0.74, "RPBE": 2.39}, "agreement": "The slab's 3 methods with dispersion agree on the sign, and span 0.11 eV, or 17% of r²SCAN+rVV10's value. RPBE, without dispersion, has the same sign as r²SCAN+rVV10."}, {"quantity": "reaction energy with all the products on the surface, from the reactants apart", "eV": {"r²SCAN+rVV10": -1.77, "optB88-vdW": -1.59, "rev-vdW-DF2": -1.5, "RPBE": 0.39}, "agreement": "The slab's 3 methods with dispersion agree on the sign, and span 0.27 eV, or 15% of r²SCAN+rVV10's value. RPBE, without dispersion, has the opposite sign to r²SCAN+rVV10."}], "states": [{"state": "the path's start", "is": "a minimum", "energy_eV": -0.85, "lengths_Å": {"C111–H120": 1.09, "H120–Ti87": 2.5, "C111–C95": 3.24}, "bonded_neighbours_Å": {"Ti87": "C74 2.10, C99 2.17, C95 2.17, C100 2.17, C96 2.17", "C95": "Ti82 2.15, Ti86 2.16, Ti83 2.16, Ti61 2.17, Ti87 2.17", "C111": "H120 1.09, C112 1.43, C110 1.43, Ru105 2.16", "H120": "C111 1.09"}, "bader_charges_e": {"Ti87": 1.79, "C95": -1.69, "C111": -0.18, "H120": 0.04, "sum over the atoms from the gas": -0.04}, "work_function_eV": 4.04, "dipole_e_Å": 0.05}, {"state": "the saddle", "is": "a saddle", "energy_eV": 0.63, "lengths_Å": {"C111–H120": 1.22, "H120–Ti87": 2.04, "C111–C95": 1.56}, "imaginary_wavenumber_per_cm": 63, "bonded_neighbours_Å": {"Ti87": "H120 2.04, C74 2.07, C100 2.12, C99 2.17, C96 2.18, C95 2.21, C111 2.55", "C95": "C111 1.56, Ti87 2.21, Ti83 2.22, Ti82 2.23, Ti86 2.23, Ti61 2.31", "C111": "H120 1.22, C112 1.51, C110 1.52, C95 1.56, Ru105 2.37, Ti87 2.55", "H120": "C111 1.22, Ti87 2.04"}, "bader_charges_e": {"Ti87": 1.75, "C95": -1.34, "C111": -0.05, "H120": -0.09, "sum over the atoms from the gas": 0.03}, "moments_muB": {"cell": 0.67, "Ti87": 0.02, "C95": 0.04, "C111": 0.03, "H120": 0.02}, "work_function_eV": 3.09, "dipole_e_Å": 0.68}, {"state": "the path's end", "is": "a minimum", "energy_eV": -1.77, "lengths_Å": {"C111–H120": 3.13, "H120–Ti87": 2.33, "C111–C95": 1.47}, "bonded_neighbours_Å": {"Ti87": "C74 2.05, C100 2.11, C96 2.13, C95 2.23, C99 2.23", "C95": "C111 1.47, Ti82 2.23, Ti87 2.23, Ti83 2.23, Ti86 2.24, Ti61 2.29", "C111": "C112 1.47, C95 1.47, C110 1.48, Ru105 2.24, Ti83 2.52, Ti82 2.55", "H120": "C99 1.12"}, "bader_charges_e": {"Ti87": 1.77, "C95": -1.29, "C111": -0.23, "H120": -0.02, "sum over the atoms from the gas": -0.27}, "work_function_eV": 3.3, "dipole_e_Å": 0.54, "other_bonds_since_the_reactants": "Ti82–C111, Ti83–C110, Ti83–C111 and C99–H120 formed"}], "vibrations_at_its_top": {"method": "r²SCAN+rVV10, harmonic, with imaginary wavenumbers written as negative", "moving_atoms": "C15H18Ru", "zero_point_energy_less_the_reactants_eV": -0.12, "wavenumbers_per_cm": [3230, 3219, 3218, 3205, 3186, 3140, 3115, 3104, 3100, 3095, 3066, 3041, 3031, 3024, 2998, 2990, 2985, 1910, 1504, 1503, 1494, 1493, 1485, 1482, 1467, 1462, 1413, 1406, 1397, 1393, 1390, 1377, 1372, 1334, 1327, 1286, 1284, 1262, 1248, 1217, 1205, 1112, 1104, 1093, 1088, 1074, 1074, 1065, 1057, 1052, 1029, 1000, 989, 931, 920, 913, 901, 892, 877, 866, 839, 835, 827, 822, 792, 788, 780, 746, 647, 638, 617, 604, 592, 590, 578, 541, 501, 444, 433, 409, 390, 385, 376, 362, 324, 270, 257, 243, 238, 209, 158, 118, 107, 86, 82, 71, 65, 43, 27, 11, 9, -109]}, "positions_Å": {"the saddle": "Ti61 1.28 4.67 10.31; C74 3.38 5.08 10.32; Ti82 -0.90 4.22 12.39; Ti83 0.83 6.83 12.39; Ti86 1.70 2.48 12.38; Ti87 3.43 5.09 12.39; C95 1.28 4.66 12.62; C96 2.97 7.22 12.49; C99 3.82 2.95 12.50; C100 5.51 5.51 12.51; Ru105 2.48 4.97 16.34; C106 0.48 4.12 16.14; C107 0.36 5.55 16.08; C108 -0.48 6.42 16.96; C109 -0.83 5.82 18.30; C110 1.13 6.00 14.98; C111 1.60 4.82 14.14; C112 1.31 3.68 15.08; H113 0.02 3.48 16.88; H114 0.04 7.38 17.09; H115 -1.39 6.65 16.40; H116 -1.45 4.92 18.18; H117 -1.40 6.52 18.91; H118 0.06 5.53 18.86; H119 1.29 7.05 14.74; H120 2.81 4.92 14.32; H121 1.58 2.64 14.90; C122 4.66 5.28 16.61; C123 3.96 6.29 17.34; C124 4.11 7.78 17.21; C125 4.49 8.24 15.81; C126 3.16 5.62 18.32; C127 3.36 4.21 18.18; C128 4.28 4.00 17.11; H129 5.31 5.46 15.76; H130 3.17 8.25 17.52; H131 4.86 8.11 17.93; H132 3.76 7.89 15.08; H133 5.48 7.87 15.52; H134 4.53 9.33 15.75; H135 2.52 6.10 19.04; H136 2.89 3.43 18.78; H137 4.64 3.05 16.75", "the path's end": "Ti61 1.26 4.67 10.33; C74 3.39 5.08 10.35; Ti82 -0.90 4.23 12.42; Ti83 0.82 6.84 12.41; Ti86 1.67 2.46 12.38; Ti87 3.44 5.14 12.39; C95 1.28 4.66 12.61; C96 2.99 7.22 12.48; C99 3.84 2.95 12.55; C100 5.52 5.51 12.51; Ru105 2.02 4.51 15.96; C106 -0.15 4.82 16.12; C107 0.48 6.09 16.05; C108 0.39 7.23 17.01; C109 -0.01 6.82 18.42; C110 1.19 6.15 14.81; C111 0.95 4.92 14.03; C112 0.13 4.09 14.92; H113 -0.74 4.45 16.94; H114 1.34 7.76 17.02; H115 -0.35 7.94 16.61; H116 -1.00 6.37 18.44; H117 -0.03 7.69 19.08; H118 0.70 6.10 18.84; H119 1.85 6.96 14.52; H120 3.50 3.15 13.60; H121 -0.20 3.08 14.71; C122 4.19 4.16 15.93; C123 3.86 5.03 17.02; C124 4.40 6.41 17.27; C125 4.81 7.17 16.02; C126 2.99 4.31 17.89; C127 2.77 3.00 17.35; C128 3.52 2.91 16.13; H129 4.85 4.41 15.11; H130 3.65 6.97 17.84; H131 5.27 6.31 17.94; H132 3.97 7.28 15.34; H133 5.61 6.66 15.48; H134 5.17 8.17 16.28; H135 2.57 4.69 18.81; H136 2.16 2.22 17.78; H137 3.57 2.04 15.50"}, "notes_on_the_results": {"doubts": ["The single point of the saddle has a force of 0.27 eV/Å, where the run that made its structure had 0.01. That run had no spin, and the single point has moments."]}}, {"sort": "scission of one of its C–H bonds", "equation": "Ru(EtCp)₂ → C₁₄H₁₇Ru* + H*, by C–H scission (path 2 of 2)", "reacting_bonds": {"where_the_path's_search_began": "at a C bonded to two C, one H and one Ru, over one Ti atom", "bonds_to_break": ["C126–H135"], "pairs_that_the_search_drew_together": ["H135–Ti86", "C126–Ti86"]}, "outcome": "One saddle was found on the path.", "doubts": ["Some of these results are doubtful; see the notes after them."], "values": [{"quantity": "barrier, from the bound molecule to the highest saddle", "eV": {"r²SCAN+rVV10": 0.97, "optB88-vdW": 1.01, "rev-vdW-DF2": 0.98, "RPBE": 1.5}, "agreement": "The slab's 3 methods with dispersion span 0.04 eV, or 4% of r²SCAN+rVV10's value."}, {"quantity": "energy of the highest saddle, from the reactants apart", "eV": {"r²SCAN+rVV10": -0.02, "optB88-vdW": -0.04, "rev-vdW-DF2": 0.13, "RPBE": 2.01}, "agreement": "The slab's 3 methods with dispersion disagree on the sign, and span 0.17 eV."}, {"quantity": "reaction energy with all the products on the surface, from the reactants apart", "eV": {"r²SCAN+rVV10": -0.23, "optB88-vdW": -0.25, "rev-vdW-DF2": -0.02, "RPBE": 1.93}, "agreement": "The slab's 3 methods with dispersion agree on the sign, and span 0.23 eV, or 100% of r²SCAN+rVV10's value. RPBE, without dispersion, has the opposite sign to r²SCAN+rVV10."}], "states": [{"state": "the saddle", "is": "a saddle", "energy_eV": -0.02, "lengths_Å": {"C126–H135": 1.54, "H135–Ti86": 1.93, "C126–Ti86": 2.3}, "imaginary_wavenumber_per_cm": 1068, "bonded_neighbours_Å": {"Ti86": "H135 1.93, C94 2.15, C95 2.18, C93 2.19, C73 2.20, C99 2.22, C126 2.30", "C126": "C127 1.44, C123 1.45, Ru105 2.21, Ti86 2.30", "H135": "C99 1.34, Ti86 1.93"}, "bader_charges_e": {"Ti86": 1.82, "C126": -0.44, "H135": 0.2, "sum over the atoms from the gas": -0.29}, "work_function_eV": 4.05, "dipole_e_Å": 0.05, "other_bonds_since_the_reactants": "C99–H135 formed"}, {"state": "the path's end", "is": "a minimum", "energy_eV": -0.23, "lengths_Å": {"C126–H135": 2.28, "H135–Ti86": 2.32, "C126–Ti86": 2.2}, "bonded_neighbours_Å": {"Ti86": "C94 2.14, C93 2.19, C95 2.19, C126 2.20, C99 2.24, C73 2.29", "C126": "C127 1.44, C123 1.45, Ti86 2.20, Ru105 2.25", "H135": "C99 1.13"}, "bader_charges_e": {"Ti86": 1.85, "C126": -0.43, "H135": 0.07, "sum over the atoms from the gas": -0.53}, "work_function_eV": 4.15, "dipole_e_Å": -0.01, "other_bonds_since_the_reactants": "C99–H135 formed"}], "notes_on_the_results": {"doubts": ["In the saddle the molecule comes within 2.5 Å of its periodic image, so the values are those of a crowded layer."]}}, {"sort": "scission of its Ru–EtCp bond", "equation": "Ru(EtCp)₂ → Ru(EtCp)* + EtCp*", "reacting_bonds": {"where_the_path's_search_began": "over one Ti atom", "bonds_to_break": ["Ru105–C106", "Ru105–C107", "Ru105–C110", "Ru105–C111", "Ru105–C112"], "pairs_that_the_search_drew_together": ["Ru105–Ti87", "C111–Ti87"]}, "outcome": "Three saddles were found on the path. The product has a lower form, which a learned potential found and DFT relaxed, and the way to it wasn't calculated. The reaction energy is that form's.", "doubts": ["Some of these results are doubtful; see the notes after them."], "values": [{"quantity": "barrier, from the bound molecule to the highest saddle", "eV": {"r²SCAN+rVV10": 2.2, "optB88-vdW": 2.01, "rev-vdW-DF2": 2.09, "RPBE": 2.55}, "agreement": "The slab's 3 methods with dispersion span 0.19 eV, or 9% of r²SCAN+rVV10's value."}, {"quantity": "energy of the highest saddle, from the reactants apart", "eV": {"r²SCAN+rVV10": 1.21, "optB88-vdW": 0.95, "rev-vdW-DF2": 1.24, "RPBE": 3.06}, "agreement": "The slab's 3 methods with dispersion agree on the sign, and span 0.29 eV, or 24% of r²SCAN+rVV10's value. RPBE, without dispersion, has the same sign as r²SCAN+rVV10."}, {"quantity": "reaction energy with all the products on the surface, from the reactants apart", "eV": {"r²SCAN+rVV10": -0.59, "optB88-vdW": -0.9, "rev-vdW-DF2": -0.61, "RPBE": 1.32}, "agreement": "The slab's 3 methods with dispersion agree on the sign, and span 0.31 eV, or 53% of r²SCAN+rVV10's value. RPBE, without dispersion, has the opposite sign to r²SCAN+rVV10."}], "states": [{"state": "saddle 1", "is": "a saddle", "energy_eV": 1.21, "lengths_Å": {"Ru105–C106": 2.11, "Ru105–C107": 2.17, "Ru105–C110": 2.16, "Ru105–C111": 2.16, "Ru105–C112": 2.11, "Ru105–Ti87": 3.84, "C111–Ti87": 3.6}, "imaginary_wavenumber_per_cm": 249, "bonded_neighbours_Å": {"Ti87": "C74 2.08, C95 2.16, C96 2.17, C99 2.17, C100 2.17, H119 2.14", "Ru105": "8 C at 2.11 to 2.46", "C106": "H113 1.08, C107 1.43, C112 1.44, Ru105 2.11", "C107": "C110 1.43, C106 1.43, C108 1.49, Ru105 2.17", "C110": "H119 1.09, C107 1.43, C111 1.43, Ru105 2.16", "C111": "H120 1.08, C112 1.43, C110 1.43, Ru105 2.16", "C112": "H121 1.08, C111 1.43, C106 1.44, Ru105 2.11"}, "bader_charges_e": {"Ti87": 1.77, "Ru105": 0.66, "C106": -0.09, "C107": -0.07, "C110": -0.14, "C111": -0.1, "C112": -0.08, "sum over the atoms from the gas": 0.09}, "moments_muB": {"cell": 0.31, "Ti87": 0.0, "Ru105": 0.18, "C106": 0.0, "C107": 0.0, "C110": 0.0, "C111": 0.0, "C112": 0.0}, "work_function_eV": 3.36, "dipole_e_Å": 0.51, "other_bonds_since_the_reactants": "Ti87–H119 and Ti91–H129 formed, and Ru105–C126 and Ru105–C127 parted"}, {"state": "the settled product", "bonded_neighbours_Å": {"Ti87": "C74 2.08, C95 2.10, C96 2.16, C99 2.19, C100 2.21", "Ru105": "C100 1.83, C126 2.19, C122 2.19, C127 2.20, C123 2.20, C128 2.20", "C106": "H113 1.09, C107 1.41, C112 1.43", "C107": "C106 1.41, C110 1.42, C108 1.50", "C110": "H119 1.08, C111 1.41, C107 1.42", "C111": "H120 1.08, C110 1.41, C112 1.41", "C112": "H121 1.09, C111 1.41, C106 1.43, Ti83 2.60"}, "bader_charges_e": {"Ti87": 1.76, "Ru105": 0.29, "C106": -0.17, "C107": -0.07, "C110": -0.1, "C111": -0.1, "C112": -0.18}, "work_function_eV": 4.24, "dipole_e_Å": -0.06}], "notes_on_the_results": {"doubts": ["In saddle 1 the molecule comes within 3.0 Å of its periodic image, so the values are those of a crowded layer.", "The single point of saddle 1 has a force of 0.11 eV/Å, where the run that made its structure had 0.02. That run had no spin, and the single point has moments."]}}], "rates": {"about": "Rates are by transition-state theory, from each named method's energies on r²SCAN+rVV10's structures, with a value for each temperature. The spread is the range of the methods' logarithms. rev-vdW-DF2 and optB88-vdW are close kin, so their agreement shows little. Gases are ideal, with their translation, rigid rotation, symmetry number and spin. Calculated vibrations are r²SCAN+rVV10's harmonic ones, of the whole molecule and of the surface's light atoms that it engages. A small imaginary one counts as real, and any under 50 cm⁻¹ is raised to that. Estimated vibrations come from a rule of ours, which turns a gas's rigid motions into soft vibrations and is fitted to calculated ones, so their prefactors are only typical ones. On 919 calculated states, most of them outside that fit, it misses the free energy's thermal part by 12% on average (about 13-fold in a rate at 280 °C), and by far more with bulky ligands, so it's shifted to match a like calculated state where there is one. Every site is taken to cover 0.2 nm², to match the calculated one, to ignore its neighbours and to trap each molecule that strikes it while it's empty. Desorption follows from that by detailed balance. “At once” marks a constant over kT/h, about 10¹³ s⁻¹, where this theory fails and no spread is given. A reaction's rate is how fast an unreacted site is converted for good, if that were its only reaction. A product can fall back until its by-product leaves, or until a further step uses it up, which is assumed to take a second. Only the time that a site spends unreacted is counted, so a rate can exceed that step's. The rate includes the wait for a molecule, so it can't exceed the collisions, and methods that all reach that limit may still differ on the barrier. Tunnelling, other conformers and a weakly bound molecule's free gliding are left out, so the spread isn't the whole error. These are single steps on an ideal face, and not rates of growth.", "celsius": [150, 250, 350, 450], "gas_pressure_Pa": 10, "log10_collisions_with_a_site_per_second": [4.2, 4.1, 4.1, 4.1], "the_whole_molecule": {"vibrations": "calculated", "entropy_of_adsorption_J_per_mol_K_at_250_C_and_1_bar": -190, "desorption": {"log10_prefactor_per_second_at_250_C": 17.8, "arrhenius_activation_energy_eV_at_250_C": {"r²SCAN+rVV10": 0.91, "rev-vdW-DF2": 0.77, "optB88-vdW": 0.97}, "log10_rate_constant_per_second": {"r²SCAN+rVV10": [7.0, 9.1, 10.5, 11.5], "rev-vdW-DF2": [8.7, 10.5, 11.6, 12.4], "optB88-vdW": [6.3, 8.5, 10.0, 11.0], "spread": [2.4, 2.0, 1.6, 1.4]}}, "log10_share_of_sites_taken_if_it_did_not_react": {"r²SCAN+rVV10": [-2.8, -5.0, -6.4, -7.4], "rev-vdW-DF2": [-4.5, -6.3, -7.5, -8.4], "optB88-vdW": [-2.1, -4.4, -5.9, -7.0], "spread": [2.4, 1.9, 1.6, 1.4]}}, "reactions": [{"equation": "Ru(EtCp)₂ → C₁₄H₁₇Ru* + H*, by C–H scission (path 1 of 2)", "vibrations": "calculated", "over_its_transition_state_from_the_bound_molecule": {"log10_prefactor_per_second_at_250_C": 12.7, "arrhenius_activation_energy_eV_at_250_C": {"r²SCAN+rVV10": 1.53, "rev-vdW-DF2": 1.5, "optB88-vdW": 1.61}, "log10_rate_constant_per_second": {"r²SCAN+rVV10": [-5.5, -2.1, 0.3, 2.0], "rev-vdW-DF2": [-5.1, -1.7, 0.6, 2.3], "optB88-vdW": [-6.4, -2.8, -0.3, 1.5], "spread": [1.3, 1.1, 0.9, 0.8]}}, "log10_reverse_rate_constant_per_second": {"r²SCAN+rVV10": [-15.2, -9.8, -6.2, -3.6], "rev-vdW-DF2": [-13.3, -8.3, -5.0, -2.5], "optB88-vdW": [-13.2, -8.2, -4.9, -2.4], "spread": [2.0, 1.6, 1.3, 1.2]}, "log10_chance_that_a_colliding_molecule_reacts_before_it_leaves": {"r²SCAN+rVV10": [-12.5, -11.1, -10.2, -9.4], "rev-vdW-DF2": [-13.8, -12.2, -11.0, -10.2], "optB88-vdW": [-12.7, -11.3, -10.3, -9.5], "spread": [1.3, 1.1, 0.8, 0.8]}, "log10_rate_per_site_per_second_if_it_were_the_only_reaction": {"r²SCAN+rVV10": [-8.4, -7.0, -6.1, -5.4], "rev-vdW-DF2": [-9.6, -8.0, -6.9, -6.1], "optB88-vdW": [-8.5, -7.1, -6.2, -5.5], "spread": [1.2, 1.0, 0.8, 0.7]}}, {"equation": "Ru(EtCp)₂ → C₁₄H₁₇Ru* + H*, by C–H scission (path 2 of 2)", "note": "By r²SCAN+rVV10 at 150 °C its product mostly falls back, so its rate rests on the assumed further step, and would be higher if that is quicker.", "vibrations": "calculated and estimated", "over_its_transition_state_from_the_bound_molecule": {"log10_prefactor_per_second_at_250_C": 12.7, "log10_rate_constant_per_second": {"r²SCAN+rVV10": [2.2, 4.2, 5.6, 6.6], "rev-vdW-DF2": [2.1, 4.1, 5.5, 6.5], "optB88-vdW": [1.7, 3.8, 5.2, 6.3], "spread": [0.5, 0.4, 0.4, 0.3]}}, "log10_rate_per_site_per_second_if_it_were_the_only_reaction": {"r²SCAN+rVV10": [-11.5, -12.0, -12.3, -12.5], "rev-vdW-DF2": [-14.0, -14.0, -14.0, -14.0], "optB88-vdW": [-11.2, -11.8, -12.1, -12.3], "spread": [2.8, 2.2, 1.9, 1.7]}}, {"equation": "Ru(EtCp)₂ → Ru(EtCp)* + EtCp*", "vibrations": "calculated and estimated", "over_its_transition_state_from_the_bound_molecule": {"log10_prefactor_per_second_at_250_C": 12.7, "log10_rate_constant_per_second": {"r²SCAN+rVV10": [-13.1, -8.2, -4.8, -2.4], "rev-vdW-DF2": [-11.8, -7.1, -3.9, -1.6], "optB88-vdW": [-10.8, -6.3, -3.2, -1.0], "spread": [2.3, 1.9, 1.6, 1.4]}}, "log10_rate_per_site_per_second_if_it_were_the_only_reaction": {"r²SCAN+rVV10": [-16.0, -13.2, -11.2, -10.2], "rev-vdW-DF2": [-16.3, -13.4, -11.5, -10.2], "optB88-vdW": [-12.9, -10.7, -9.1, -8.2], "spread": [3.4, 2.7, 2.4, 2.0]}}]}, "run_times": ["placing of the adsorbate's starts, by geometry alone: 6 s on 4 vCPUs (AMD EPYC).", "relaxations with a learned potential, and not DFT, 2 runs (137 atoms): 2 to 37 s each on one shared H100.", "anneals by molecular dynamics, and relaxations with a learned potential, and not DFT, 4 runs (137 atoms): 36 to 93 s each on one shared H100.", "search for poses with the learned potential PET-MAD-S 1.6.0 and D3 (137 atoms): 2,238 s on 16 vCPUs (AMD EPYC).", "r²SCAN+rVV10 relaxation, with the learned potential PET-MAD choosing the steps, 11 runs (104 to 137 atoms): 190 to 912 s each on 16 vCPUs (AMD EPYC, Intel Xeon).", "r²SCAN+rVV10 single point, with a search for lower electronic states, 18 runs (104 to 137 atoms): 602 to 2,317 s each on 16 vCPUs (AMD EPYC, Intel Xeon).", "r²SCAN+rVV10 relaxation of a molecule in the DFT code, with the learned potential PET-MAD choosing the steps (33 atoms): 253 s on 16 vCPUs (AMD EPYC).", "r²SCAN+rVV10 single point of a molecule in the DFT code, with a search for lower electronic states (33 atoms): 33 s on 16 vCPUs (AMD EPYC).", "search for the step's paths with the learned potential PET-MAD and D3(BJ), 2 runs (137 atoms): 4,285 to 10,940 s each on 16 vCPUs (AMD EPYC, Intel Xeon).", "r²SCAN+rVV10 search for saddles and their ends in the DFT code, with the learned potential PET-MAD choosing the steps, 3 runs (137 atoms): 3,777 to 4,700 s each on 32 vCPUs (AMD EPYC, Intel Xeon).", "r²SCAN+rVV10 search for saddles and their ends in the DFT code, with the learned potential PET-MAD choosing the steps, 2 runs (137 atoms): 3,071 to 3,437 s each on 16 vCPUs (AMD EPYC).", "rev-vdW-DF2 single point, with a search for lower electronic states, 3 runs (104 to 137 atoms): 336 to 1,185 s each on 16 vCPUs (AMD EPYC, Intel Xeon).", "optB88-vdW single point, with a search for lower electronic states, 3 runs (104 to 137 atoms): 411 to 629 s each on 16 vCPUs (AMD EPYC, Intel Xeon).", "RPBE single point, with a search for lower electronic states, 3 runs (104 to 137 atoms): 401 to 477 s each on 16 vCPUs (AMD EPYC, Intel Xeon).", "rev-vdW-DF2 single point of a molecule in the DFT code, with a search for lower electronic states (33 atoms): 31 s on 16 vCPUs (Intel Xeon).", "optB88-vdW single point of a molecule in the DFT code, with a search for lower electronic states (33 atoms): 23 s on 16 vCPUs (AMD EPYC).", "RPBE single point of a molecule in the DFT code, with a search for lower electronic states (33 atoms): 12 s on 16 vCPUs (AMD EPYC).", "rev-vdW-DF2 single points on 5 structures in the DFT code, with a search for lower electronic states (137 atoms): 1,553 s on 32 vCPUs (AMD EPYC).", "optB88-vdW single points on 5 structures in the DFT code, with a search for lower electronic states (137 atoms): 1,510 s on 32 vCPUs (AMD EPYC).", "RPBE single points on 5 structures in the DFT code, with a search for lower electronic states (137 atoms): 1,981 s on 32 vCPUs (AMD EPYC).", "rev-vdW-DF2 single points on 3 structures in the DFT code, with a search for lower electronic states (137 atoms): 2,802 s on 16 vCPUs (Intel Xeon).", "optB88-vdW single points on 3 structures in the DFT code, with a search for lower electronic states (137 atoms): 1,299 s on 16 vCPUs (AMD EPYC).", "RPBE single points on 3 structures in the DFT code, with a search for lower electronic states (137 atoms): 1,232 s on 16 vCPUs (AMD EPYC).", "rev-vdW-DF2 single points on 3 structures in the DFT code, with a search for lower electronic states (137 atoms): 865 s on 32 vCPUs (AMD EPYC).", "optB88-vdW single points on 3 structures in the DFT code, with a search for lower electronic states (137 atoms): 900 s on 32 vCPUs (AMD EPYC).", "RPBE single points on 3 structures in the DFT code, with a search for lower electronic states (137 atoms): 2,752 s on 32 vCPUs (Intel Xeon).", "r²SCAN+rVV10 force constants by finite differences in the DFT code, 12 runs (33 to 137 atoms): 536 to 10,521 s each on 16 vCPUs (AMD EPYC, Intel Xeon)."]}